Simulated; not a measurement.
{"formula": "Cs2AmCl4", "space_group": "I4/mmm", "property": "band gap", "method": {"name": "HSE06, without phonons or spin–orbit coupling", "program": "our DFT code", "known_error": "We have no test on such magnets, and in our tests on four magnetic dioxides of actinides HSE06 missed the measured gap by 0.3 eV on average."}, "notes": ["With americium this gap may depend on the code: in our one test, of its diiodide, VASP's was 0.4 eV narrower than our DFT code's.", "Spin–orbit coupling, which is left out, splits the 5f bands of americium, and may change this gap markedly.", "HSE06 with spin–orbit coupling isn't set up here for magnets.", "The remaining notes are on the crystal's structure and ground state.", "Nearly all the compounds of Am from which the hull is built are copies of like elements' compounds, so a missing competing phase is likelier than usual.", "In our tests against measurement, r²SCAN bound trivalent americium too weakly, by about 0.8 eV for each Am atom, and tetravalent by 0.4. So it can make americium divalent where it really isn't.", "r²SCAN puts the filled 5f levels of americium too high and the empty ones too low, so the real gap may be much wider than r²SCAN's, as it was by 1.5 to 2 eV in our tests of three dioxides.", "The ground state's two gaps alone don't show whether spin–orbit coupling has inverted the bands.", "r²SCAN+rVV10 can choose the wrong magnetic order, or give one to a crystal that really has none."], "caution": "The crystal's structure or ground state is in some doubt; see the notes after the results.", "values": {"band_gap_eV": 2.05, "gap_type": "direct", "valence_top_at": "Γ", "conduction_bottom_at": "Γ", "least_direct_gap_eV": 2.05, "band_gap_with_spin_orbit_eV": null}, "structure": {"cell": {"a": 5.547, "c": 17.234}, "sites": [["Cs", "4e", 0, 0, 0.3595], ["Am", "2a", 0, 0, 0], ["Cl", "4c", 0, 0.5, 0], ["Cl", "4e", 0, 0, 0.1643]], "relaxed_in": "r²SCAN+rVV10", "starting_structure": "a calculated one, made by putting other elements into a structure from the Materials Project or the Crystallography Open Database, with its cell estimated from like compounds, by learned potentials and a fit to DFT's volumes"}, "ground_state": {"method": "r²SCAN+rVV10", "program": "our DFT code", "energy_above_hull_meV_per_atom": 39, "band_gap_eV": 0.84, "band_gap_with_spin_orbit_eV": 0.17, "magnetic_order": "ferromagnetic", "kind_of_order_is_decided_in_this_method": false}, "notes_on_the_results": {"notes": ["Both edges belong to the majority spin.", "The remaining notes are on the crystal's structure and ground state.", "The magnetic order is undecided, since the lowest states are too close to rank with confidence."]}, "run_times": {"this_property": ["Our DFT code, HSE06 single point with band energies (7 atoms, 32 k-points, bands at 2 k-points, spin-polarised): 97 s on 16 vCPUs (Intel Xeon)."]}}